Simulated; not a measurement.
{"formula": "SbAsSe3", "space_group": "P2_1/m", "property": "surface energy and band edges", "of": {"face": "(1 1 3)", "terminations": ["Se, with Sb (out of SbAsSe) at 0.19 Å, Se at 0.33 Å and Se at 1.63 Å beneath it as cut", "AsSe (out of SbAsSe), with Se at 0.66 Å beneath it as cut"]}, "method": {"name": "r²SCAN+rVV10 on a slab", "program": "dft"}, "notes": ["The cut isn't flat, but goes round some atoms.", "The cut breaks 3.8 Sb–Se (2.81 to 2.96 Å) and 2.9 As–Se (2.64 to 2.69 Å) bonds per nm², for the two new faces together.", "The slab's two sides differ, so its energy and stress are their means, and any pair of numbers is in the order of the terminations.", "The slab is bare and stoichiometric. A learned potential (PET-OMat) chose its cut.", "The values leave out spin–orbit coupling."], "caution": "Some of these results are doubtful; see the notes after them.", "structure": {"cell": {"a": 6.014, "b": 3.999, "c": 10.818, "beta": 87.35}, "sites": [["Sb", "2e", 0.2708, 0.25, 0.4328], ["As", "2e", 1.0042, 0.25, 0.8567], ["Se", "2e", 0.625, 0.25, 0.7427], ["Se", "2e", 0.764, 0.25, 1.0446], ["Se", "2e", 0.8611, 0.25, 0.3755]], "relaxed_in": "r²SCAN+rVV10", "starting_structure": "a calculated one from the Alexandria database", "slab": {"atoms": 80, "thickness_A": 19.8, "surface_cell": {"a": 7.22, "b": 14.53, "gamma": 90.6}}}, "values": {"mean_surface_energy_J_per_m2": null, "ionisation_energy_eV": null, "electron_affinity_eV": null}, "ground_state": {"method": "r²SCAN+rVV10", "program": "dft", "energy_above_hull_meV_per_atom": 102, "magnetic_order": "none"}, "notes_on_the_results": {"notes": ["As cut, the slab seems to have an electric field inside, from a polar cut or from charge that passes between its sides, and it wasn't relaxed. Another termination of this face needn't have one. Such a field tilts a slab's levels, and makes its energy depend on its thickness. So its figures are unreliable, and none is given as a value.", "The remaining notes are on the crystal's structure and ground state.", "The crystal's relaxation moved far from the starting structure.", "Another structure of this formula, one from Alexandria in space group Pnma, lies 88 meV per atom below the crystal.", "In r²SCAN+rVV10, a gap as narrow as this crystal's is often half the real one, or less."], "on_the_method": {"known_error": "None applies, since it gives no value."}}, "run_times": {"this_property": ["The learned potential PET-OMat, first guess at the structure, which DFT may not use (10 atoms): 16 s on 4 vCPUs (AMD EPYC).", "The learned potential PET-OMat, screening and relaxations of candidate slabs, 3 runs (at most 128 atoms): from 76 s (1 face) to 6.2 min (14 faces) on 16 vCPUs, summing to 9.1 min.", "r²SCAN+rVV10 relaxation in a fixed cell, 6 runs (8 k-points, cell with vacuum): from 71 s (40 atoms, 10 steps) to 3.9 min (80 atoms, 14 steps) on 16 vCPUs (AMD EPYC), summing to 12 min.", "r²SCAN+rVV10 single point, 14 runs: from 9 s (10 atoms, 165 k-points) to 4.8 min (80 atoms, 32 k-points, cell with vacuum) on 16 vCPUs (AMD EPYC), summing to 14 min.", "r²SCAN+rVV10 single point with band energies, 3 runs (bands at 17 k-points, cell with vacuum): from 1.9 min (60 atoms, 15 k-points) to 3.0 min (80 atoms, 8 k-points) on 16 vCPUs (AMD EPYC), summing to 7.0 min.", "r²SCAN+rVV10 single point with band energies, 2 runs (10 atoms, bands at 1 k-point): 8 s (72 k-points) and 8 s (80 k-points) on 4 vCPUs (AMD EPYC).", "HSE06 single point with band energies (10 atoms, 72 k-points, bands at 6 k-points): 51 s on 16 vCPUs (AMD EPYC).", "HSE06 single point, 3 runs (6 k-points, cell with vacuum): from 3.1 min (40 atoms) to 6.9 min (50 atoms) on 16 vCPUs (AMD EPYC), summing to 14 min.", "Together these used 15 vCPU-hours.", "These runs were for 4 cuts of its faces together."]}}